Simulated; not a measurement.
{"formula": "Ni2Rh5Ir2", "space_group": "P-1", "property": "electric field gradients and quadrupole couplings", "method": {"name": "r²SCAN", "program": "our DFT code", "known_error": "These runs use our DFT code's usual PAW data, as the ground state did."}, "notes": ["The gradients are for atoms at rest. Vzz is the tensor's principal value of largest size. A coupling is the size of eQVzz/h, for the isotope's tabulated quadrupole moment Q (Stone, IAEA, INDC(NDS)-0833, 2021). A site's number counts its element's sites in the structure's order.", "Spin–orbit coupling is left out, which can move the gradients at and beside Ir. In our tests it moved some heavy elements' by next to nothing, and Bi's in Bi₂Se₃ by over half.", "The gradients are those of the magnetic state, whose order, uneven filling of the orbitals or slight distortion can give a site a gradient or an asymmetry that the structure's symmetry forbids. Where it makes a site's atoms differ, the largest is given. An NQR line leaves out the hyperfine field of that order, which would split it.", "The remaining notes are on the crystal's structure and ground state.", "r²SCAN can give a metal moments that are too large, or that the real one lacks, and can choose the wrong order."], "caution": "Some of these results are doubtful; see the notes after them.", "structure": {"cell": {"a": 4.584, "b": 4.595, "c": 5.944, "alpha": 82.37, "beta": 75.49, "gamma": 80.67}, "sites": [["Ni", "2i", 0.3333, 0.6661, 0.6645], ["Rh", "1a", 0, 0, 0], ["Rh", "2i", 0.2233, 0.4457, 0.1123], ["Rh", "2i", 0.4485, 0.8872, 0.2291], ["Ir", "2i", 0.1089, 0.2255, 0.5531]], "relaxed_in": "r²SCAN", "starting_structure": "a calculated one from the Alexandria database"}, "values": {"sites": {"Ni": {"Vzz_1e21_V_per_m2": -0.99, "asymmetry": 0.27, "isotope": "61Ni", "quadrupole_coupling_size_MHz": 3.89, "highest_NQR_line_MHz": 1.97}, "Rh1": {"Vzz_1e21_V_per_m2": -2.14, "asymmetry": 0.5}, "Rh2": {"Vzz_1e21_V_per_m2": -0.72, "asymmetry": 0.62}, "Rh3": {"Vzz_1e21_V_per_m2": -1.49, "asymmetry": 0.51}, "Ir": {"Vzz_1e21_V_per_m2": 2.87, "asymmetry": 0.82, "Vzz_axis": "at 20° to its shortest bond (to Ir)", "isotope": "191Ir", "quadrupole_coupling_size_MHz": 56.6, "highest_NQR_line_MHz": 31.4}}}, "ground_state": {"method": "r²SCAN", "program": "our DFT code", "energy_above_hull_meV_per_atom": 35, "magnetic_order": "ferromagnetic"}, "notes_on_the_results": {"notes": ["By Löwdin's projections in our DFT code, Ir's d orbitals hold 7.86 electrons, and dxy + dx²−y² − (dxz + dyz)/2 − dz² is +0.06, with z along the axis of Vzz. These counts move charge from anions to cations, so they compare only between sites with like neighbours, and to about 0.03 electron. A positive imbalance makes Vzz more positive, but uneven p orbitals, which aren't counted, often outweigh it.", "The gradient at Ir is less sure than the known error says.", "The gradient at Ni is less sure than the known error says. In our repeats of gradients over 0.3 × 10²¹ V/m² that passed our other checks, our DFT code's and VASP's sizes differed by over a quarter at 17 of 48 sites of Ni, against 4% of the sites of most other elements.", "At Ni, Rh1, Rh2 and Rh3, a coarser mesh of k-points may change the gradient by up to a quarter, or by 0.04 × 10²¹ V/m² where it is small.", "Where the asymmetry is near 1, Vzz's sign and axis say little."]}, "run_times": {"this_property": ["Our DFT code, r²SCAN single point with electric field gradients (9 atoms, 3,528 k-points, spin-polarised): 9.7 min on 60 vCPUs (Intel Xeon).", "Our DFT code, r²SCAN single point with electric field gradients on a coarser k-mesh as a check (9 atoms, 1,680 k-points, spin-polarised): 5.4 min on 16 vCPUs (Intel Xeon).", "Our DFT code, r²SCAN single point (9 atoms, 936 k-points, spin-polarised): 2.1 min on 16 vCPUs (AMD EPYC).", "Together these used 12 vCPU-hours."]}}